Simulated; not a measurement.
{"formula": "Rb2LiFeMo3O12", "space_group": "Pnma", "property": "effective masses", "method": {"name": "r²SCAN+U without spin–orbit coupling or phonons, as the bare bands' conductivity masses, averaged over each edge's carriers at 300 K", "program": "The DFT code and BoltzTraP2 26.3.1"}, "notes": ["A carrier's mass is the harmonic mean over directions.", "The distance to the next band is the least at one k-point, among the states within 0.1 eV of the edge.", "The moments are held in their order, which a real crystal may have lost at 300 K. Another order, even of nearly the same energy, can halve or double a heavy mass.", "Values are capped at 50 mₑ. A heavier mass is only rough, and the interpolation's noise can make it far too light.", "These masses can depend strongly on the U, and with the same U two codes differed by a quarter in one of our tests. Real carriers in such a crystal may hop as small polarons, which are left out.", "The remaining notes are on the crystal's structure and ground state.", "In our tests on oxides, the gap in r²SCAN with a U missed measured ones by 0.5 eV on average, and was about as often too wide as too narrow.", "r²SCAN+U can choose the wrong magnetic order, or give one to a crystal that really has none."], "caution": "Some of these results are doubtful; see the notes after them.", "values": {"electron_mass_mₑ": "over 50", "electron_masses_by_direction_mₑ": {"along b": "over 50", "along c": "over 50", "along a": "over 50"}, "electron_density_of_states_mass_mₑ": 19, "effective_density_of_conduction_states_at_300_K_per_cm3": 2.1e+21, "distance_to_the_next_conduction_band_of_its_spin_eV": 0.0, "hole_mass_mₑ": 8.2, "hole_masses_by_direction_mₑ": {"along c": 3.0, "along b": 29, "along a": "over 50"}, "hole_density_of_states_mass_mₑ": 7.2, "effective_density_of_valence_states_at_300_K_per_cm3": 4.9e+20, "distance_to_the_next_valence_band_of_its_spin_eV": 0.0}, "structure": {"cell": {"a": 24.42, "b": 5.853, "c": 8.508}, "sites": [["Rb", "4c", 0.082, 0.25, 0.0541], ["Rb", "4c", 0.2894, 0.25, 0.8674], ["Li", "4c", 0.2079, 0.25, 0.1783], ["Fe", "4c", 0.4415, 0.25, 0.1971], ["Mo", "4c", 0.1397, 0.25, 0.5516], ["Mo", "4c", 0.3216, 0.25, 0.4339], ["Mo", "4c", 0.4794, 0.25, 0.7978], ["O", "4c", 0.1577, 0.25, 0.3509], ["O", "4c", 0.1989, 0.25, 0.6611], ["O", "4c", 0.2789, 0.25, 0.2692], ["O", "4c", 0.3935, 0.25, 0.3818], ["O", "4c", 0.4107, 0.25, 0.7528], ["O", "4c", 0.4897, 0.25, 0.0032], ["O", "8d", 0.0094, 0.501, 0.7897], ["O", "8d", 0.1022, 0.5035, 0.5976], ["O", "8d", 0.1917, 0.505, 0.0471]], "relaxed_in": "r²SCAN+U (U = 2.5 eV on Fe and 2.7 eV on Mo)", "starting_structure": "a calculated one from the Materials Project"}, "ground_state": {"method": "r²SCAN+U", "program": "dft", "energy_above_hull_meV_per_atom": 1, "magnetic_order": "antiferromagnetic"}, "notes_on_the_results": {"notes": ["Electrons: 210 mₑ along b, 290 along c and 1000 along a, with a harmonic mean of 330. Their density-of-states mass, with all bands and valleys, is 19.2 mₑ. At the edge's own wavevector, the next band of its spin lies 0.01 eV higher. Among the states within 0.1 eV of the edge, that vertical distance falls to zero.", "Holes: 3.04 mₑ along c, 29.1 along b and over 1500 along a, with a harmonic mean of 8.24. Their density-of-states mass, with all bands and valleys, is 7.22 mₑ. Two bands of one spin meet at the edge, to within 5 meV.", "The magnetic cell is twice as large as the crystal's primitive cell. That folds the bands, so the next band can be the same one, brought from another wavevector."], "on_the_method": {"known_error": "We have no test on magnets or on bands as narrow as its electrons' and holes', whose masses depend strongly on the functional and the U, and whose real carriers often hop as small polarons."}}, "run_times": {"this_property": ["r²SCAN+U single point with band energies, 13 runs (152 atoms, 24 k-points, spin-polarised): from 6.3 min (bands at 10 k-points) to 20 min (bands at 64 k-points) on 16 vCPUs, summing to 3.3 h.", "BoltzTraP2, band interpolation and Boltzmann transport (152 atoms, 98 bands, 63 irreducible k-points): 5 s on 4 vCPUs (Intel Xeon).", "Together these used 52 vCPU-hours."]}}